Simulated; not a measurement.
{"formula": "SrFe2As2", "space_group": "I4/mmm", "property": "phonon spectrum", "method": {"name": "harmonic phonons by finite displacements in r²SCAN", "program": "The DFT code for the forces and phonopy 4.13 for the interpolation, with our own scripts for the force constants and sums", "known_error": "In our tests on crystals that r²SCAN makes magnetic metals, the highest optical frequency at Γ, without any longitudinal shift, was typically 4% from the measured one and at worst 19% (12 crystals), but it gave a stable ferromagnet (hcp Co) a large imaginary mode in two programs."}, "notes": ["The force constants are from frozen waves at 8 distinct wavevectors, on a superlattice that is at least 11 Å across.", "Its magnetic state has less symmetry than its space group, as has any distortion that comes with it, which can split modes, and where it makes two kinds of one named point, the softer is listed.", "The electrons are smeared by 0.15 eV, which weakens any anomaly that comes from the Fermi surface.", "The sums over the modes are given whether or not the crystal survives to each temperature, and leave out anharmonicity, thermal expansion, the electrons' part and the spins' part.", "The k-points can move a metal's low modes far: in our tests a denser mesh raised one by half in one metal, and made a large imaginary one real in another.", "An instability that the Fermi surface causes between the calculated wavevectors could be missed, as could a weak one to a uniform strain.", "The Debye temperature is that of a Debye spectrum with the same mean frequency, and can lie far from the usual one, which rests on the sound waves.", "The dispersion's lines are in the reciprocal axes of the conventional cell, and run from Γ up to the wave that doubles the primitive cell. A point with * is interpolated, which is least sure for the lowest branches, and can make a real mode imaginary. The moments make some equivalent directions unlike. Each line is only one of those, and its indices don't say which.", "Wavevectors q are in the reciprocal axes of the conventional cell.", "The remaining notes are on the crystal's structure and ground state.", "In square sheets of Fe in tetrahedra, r²SCAN gives moments that are too large, and often a gap. Real crystals with such sheets are mostly metals, with smaller moments or, as in FeSe and LiFeAs, no magnetic order.", "r²SCAN can give a metal moments that are too large, or that the real one lacks, and can choose the wrong order."], "caution": "Some of these results are doubtful; see the notes after them.", "values": {"has_imaginary_modes": false, "highest_frequency_cm-1": 276, "optical_frequencies_at_gamma_cm-1": [85, 88, 101, 102, 126, 192, 203, 224, 244, 247, 252, 270], "frequencies_at_zone_boundary_cm-1": {"q = (0, 0, 1)": [39, 47, 60, 76, 88, 89, 101, 136, 176, 200, 222, 241, 247, 261, 271], "q = (1/2, 0, 1/2)": [75, 77, 86, 88, 92, 94, 131, 154, 160, 222, 224, 241, 244, 253, 255], "q = (1/2, 1/2, 0)": [76, 83, 109, 111, 115, 115, 118, 158, 185, 191, 202, 231, 247, 261, 265]}, "dispersion_cm-1": {"(ζ, 0, 0)": {"ζ = 0": [0, 0, 0, 85, 88, 101, 102, 126, 192, 203, 224, 244, 247, 252, 270], "ζ = 1/4*": [43, 50, 87, 89, 93, 94, 107, 135, 181, 200, 234, 242, 247, 250, 264], "ζ = 1/2*": [74, 77, 87, 89, 89, 96, 132, 152, 161, 221, 224, 241, 245, 252, 255], "ζ = 3/4*": [64, 66, 70, 73, 98, 107, 118, 140, 165, 195, 231, 241, 248, 253, 267], "ζ = 1": [39, 47, 60, 76, 88, 89, 101, 136, 176, 200, 222, 241, 247, 261, 271]}, "(ζ, ζ, 0)": {"ζ = 0": [0, 0, 0, 85, 88, 101, 102, 126, 192, 203, 224, 244, 247, 252, 270], "ζ = 1/8*": [23, 39, 62, 81, 94, 100, 106, 132, 187, 197, 227, 245, 251, 252, 263], "ζ = 1/4*": [48, 71, 76, 98, 101, 115, 115, 146, 182, 184, 235, 241, 243, 253, 261], "ζ = 3/8*": [71, 78, 95, 97, 110, 123, 136, 166, 168, 186, 219, 233, 244, 250, 269], "ζ = 1/2": [80, 81, 96, 106, 115, 127, 136, 158, 182, 191, 203, 231, 247, 249, 272]}, "(0, 0, ζ)": {"ζ = 0": [0, 0, 0, 85, 88, 101, 102, 126, 192, 203, 224, 244, 247, 252, 270], "ζ = 1/4*": [13, 15, 27, 80, 90, 98, 104, 128, 189, 203, 223, 243, 247, 254, 270], "ζ = 1/2*": [25, 29, 53, 72, 90, 91, 107, 132, 183, 202, 223, 242, 247, 257, 271], "ζ = 3/4*": [35, 41, 64, 75, 81, 90, 106, 135, 178, 201, 222, 241, 247, 260, 271], "ζ = 1": [39, 47, 60, 76, 88, 89, 101, 136, 176, 200, 222, 241, 247, 261, 271]}}, "density_of_states": {"bin_width_cm-1": 20, "percent_of_modes": [0, 1, 3, 12, 15, 12, 6, 5, 6, 5, 4, 9, 18, 5]}, "mean_frequency_cm-1": 159, "mean_frequency_by_element_cm-1": {"Sr": 96, "Fe": 188, "As": 161}, "debye_temperature_of_the_mean_frequency_K": 304, "widest_gap_cm-1": 0, "zero_point_energy_meV_per_atom": 29.5, "vibrational_free_energy_meV_per_atom": {"50 K": 29, "100 K": 25, "200 K": 4, "298 K": -27, "600 K": -167, "1000 K": -411}, "vibrational_entropy_J_per_K_mol_atoms": {"50 K": 4.1, "100 K": 12.5, "200 K": 26.1, "298 K": 35.2, "600 K": 52.1, "1000 K": 64.8}, "isochoric_heat_capacity_J_per_K_mol_atoms": {"50 K": 8.1, "100 K": 16.4, "200 K": 22.1, "298 K": 23.6, "600 K": 24.6, "1000 K": 24.8}, "isochoric_specific_heat_at_298_K_J_per_g_K": 0.337, "mean_on_site_force_constant_N_per_m": {"Sr": 50, "Fe": 132, "As": 135}, "rms_displacement_along_one_axis_at_298_K_Å": {"Sr": 0.108, "Fe": 0.094, "As": 0.093}, "rms_displacement_along_one_axis_at_0_K_Å": {"Sr": 0.047, "Fe": 0.045, "As": 0.042}, "rms_displacement_by_axis_at_298_K_Å": {"Sr": {"c": 0.121, "perpendicular to c": 0.101}, "Fe": {"c": 0.102, "perpendicular to c": 0.089}, "As": {"c": 0.095, "perpendicular to c": 0.092}}}, "measured": ["Measured: Debye temperature 245 K (in the distorted spin-density-wave phase, from the low-temperature heat capacity, on a single crystal).", "Measured: highest zone-centre phonon 264 cm⁻¹ (tetragonal ThCr2Si2 type, 300 K, polarized Raman scattering)."], "structure": {"cell": {"a": 3.973, "c": 12.663}, "sites": [["Sr", "2a", 0, 0, 0], ["Fe", "4d", 0, 0.5, 0.25], ["As", "4e", 0, 0, 0.3611]], "relaxed_in": "r²SCAN", "starting_structure": "a measured one from the Crystallography Open Database"}, "ground_state": {"method": "r²SCAN", "program": "dft", "energy_above_hull_meV_per_atom": 0, "magnetic_order": "antiferromagnetic"}, "notes_on_the_results": {"notes": ["The zone's boundary is listed only where a wave doubles the cell. The softest mode there has 56% of its kinetic energy on As and 44% on Fe, and moves the atoms mostly perpendicular to c.", "The spectrum has no gap wider than 6 cm⁻¹.", "It's calculated as a metal, without LO–TO splitting, so if the real crystal has a gap, the top of each band of modes may be too low.", "The forces are those of its calculated antiferromagnetic order at 0 K.", "The remaining notes are on the crystal's structure and ground state.", "In its magnetic order, a distortion strains the crystal by up to 2.1%, which is averaged out in the structure that is given."]}, "run_times": {"this_property": ["r²SCAN single point, 36 runs (spin-polarised): from 20 s (10 atoms, 512 k-points) to 4.7 min (20 atoms, 256 k-points) on 16 vCPUs, summing to 64 min.", "phonopy, phonon spectrum and thermal properties from given force constants (5 atoms): 1 s on 4 vCPUs (AMD EPYC).", "phonopy, phonon density of states from given force constants (5 atoms): 1 s on 4 vCPUs (AMD EPYC).", "phonopy, phonon dispersion from given force constants (5 atoms): 1 s on 4 vCPUs (AMD EPYC).", "Together these used 17 vCPU-hours."]}}